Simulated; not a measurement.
{"series": "added S, on bare Ni(111)", "what_changes": "the coverage", "about": "These values are gathered from the members' own records, and the series may have further members that aren't given here. A pair of members is compared in the methods that have both. The methods disagree on it if two put it in opposite orders, each by more than any stated margin, and it's otherwise too close to tell if one is within that margin. Signs are counted likewise. A percentage is null where the mean size is within the margin. Agreement between methods doesn't show that they're right.", "quantities": [{"quantity": "the mean energy of 1/2 S₂(g) → S(surface), in eV", "methods_and_checks": ["r²SCAN+rVV10, on the lowest structures that a search on learned potentials and DFT's relaxations found. A mean or a change counts from the starting surface. The cell keeps the untreated lattice, so a modified layer can be strained. Energies have no zero-point, thermal or spin–orbit terms, and none is a barrier. Against measurements, r²SCAN+rVV10 overbound atoms on metals by a mean 12% of their bonds (28% for halogens), where RPBE erred by 5%, and its shifts of levels were off by 38%. Both missed our marks."], "members": [{"member": "1.6 per nm², or 1/12 for each (1×1) cell of the unreconstructed face", "note": "The added atoms lie on the surface, and break none of its back bonds. Its own record lists a doubt.", "r²SCAN+rVV10": -2.85, "RPBE": -2.21, "rev-vdW-DF2": -2.81}, {"member": "4.8 per nm², or 1/4 for each (1×1) cell of the unreconstructed face", "note": "The added atoms lie on the surface, and break none of its back bonds. Its own record lists a doubt.", "r²SCAN+rVV10": -2.9, "RPBE": -2.21, "rev-vdW-DF2": -2.79}, {"member": "6.4 per nm², or 1/3 for each (1×1) cell of the unreconstructed face", "note": "The added atoms lie on the surface, and break none of its back bonds. Its own record lists a doubt.", "r²SCAN+rVV10": -2.76, "RPBE": -2.04, "rev-vdW-DF2": -2.66}, {"member": "9.6 per nm², or 1/2 for each (1×1) cell of the unreconstructed face", "note": "Back bonds broken in the cell: 14. Added atoms that lie beneath a neighbour: 0. Atoms other than H, N, O, S and halogens that lie over 1.2 Å from the starting places that they best match: 2 Ni (up to 4.7 Å; 2 lifted by over 1.5 Å, and at most 2.1). New bonds among the surface's own atoms: 4 Ni–Ni. Its own record lists a doubt.", "r²SCAN+rVV10": -2.29, "RPBE": -1.64, "rev-vdW-DF2": -2.25}, {"member": "14.4 per nm², or 3/4 for each (1×1) cell of the unreconstructed face", "note": "Back bonds broken in the cell: 34. Added atoms that lie beneath a neighbour: 4. Atoms other than H, N, O, S and halogens that lie over 1.2 Å from the starting places that they best match: 6 Ni (up to 2.8 Å; 4 lifted by over 1.5 Å, and at most 2.3). New bonds among the surface's own atoms: 7 Ni–Ni. Its own record lists a doubt.", "r²SCAN+rVV10": -2.02, "RPBE": -1.42, "rev-vdW-DF2": -2.01}, {"member": "19.2 per nm², or 1 for each (1×1) cell of the unreconstructed face", "note": "Back bonds broken in the cell: 46. Added atoms that lie beneath a neighbour: 5. Atoms other than H, N, O, S and halogens that lie over 1.2 Å from the starting places that they best match: 11 Ni (up to 3.4 Å; 6 lifted by over 1.5 Å, and at most 3.1). With so many moved, another matching of the atoms could give far fewer broken and new bonds. New bonds among the surface's own atoms: 5 Ni–Ni. Its own record lists a doubt.", "r²SCAN+rVV10": -1.9, "RPBE": -1.32, "rev-vdW-DF2": -1.88}], "agreement": {"margin": 0.03, "all methods": {"on_each_member's_sign": {"agree": 6, "disagree": 0}, "on_each_pair's_order": {"agree": 14, "disagree": 0, "too_close_to_tell": 1}}, "RPBE against r²SCAN+rVV10": {"on_each_member's_sign": {"agree": 6, "disagree": 0}, "on_each_pair's_order": {"agree": 14, "disagree": 0, "too_close_to_tell": 1}, "mean_difference": 0.647, "mean_absolute_difference_as_percent_of_the_mean_size": 26.4, "mean_absolute_difference_in_changes_between_members_as_percent_of_their_mean_size": 12.3}, "rev-vdW-DF2 against r²SCAN+rVV10": {"on_each_member's_sign": {"agree": 6, "disagree": 0}, "on_each_pair's_order": {"agree": 14, "disagree": 0, "too_close_to_tell": 1}, "mean_difference": 0.0533, "mean_absolute_difference_as_percent_of_the_mean_size": 2.2, "mean_absolute_difference_in_changes_between_members_as_percent_of_their_mean_size": 9.3}}}, {"quantity": "the change of the work function, in eV", "methods_and_checks": [{"for": ["1.6 per nm², or 1/12 for each (1×1) cell of the unreconstructed face", "4.8 per nm², or 1/4 for each (1×1) cell of the unreconstructed face", "6.4 per nm², or 1/3 for each (1×1) cell of the unreconstructed face"], "about": "r²SCAN+rVV10, on the lowest structures that a search on learned potentials and DFT's relaxations found. A mean or a change counts from the starting surface. The cell keeps the untreated lattice, so a modified layer can be strained. Energies have no zero-point, thermal or spin–orbit terms, and none is a barrier. Against measurements, r²SCAN+rVV10 overbound atoms on metals by a mean 12% of their bonds (28% for halogens), where RPBE erred by 5%, and its shifts of levels were off by 38%. Both missed our marks."}, {"for": ["9.6 per nm², or 1/2 for each (1×1) cell of the unreconstructed face", "14.4 per nm², or 3/4 for each (1×1) cell of the unreconstructed face", "19.2 per nm², or 1 for each (1×1) cell of the unreconstructed face"], "about": "r²SCAN+rVV10, on the lowest structures that a search on learned potentials and DFT's relaxations found. A mean or a change counts from the starting surface. The cell keeps the untreated lattice, so a modified layer can be strained. Energies have no zero-point, thermal or spin–orbit terms, and none is a barrier. Against measurements, r²SCAN+rVV10 overbound atoms on metals by a mean 12% of their bonds (28% for halogens), where RPBE erred by 5%, and its shifts of levels were off by 38%. Both missed our marks. A rebuilt layer's shift of levels depends on the structure that its search ended in, which all the methods share. In 76 such layers a second search moved it by a mean 22% (0.24 eV) in r²SCAN+rVV10, and by up to 2 eV, with a change of sign. It moved 78 plain overlayers' shifts by a mean 4%, and seven of those by 0.05 to 0.5 eV."}], "members": [{"member": "1.6 per nm², or 1/12 for each (1×1) cell of the unreconstructed face", "note": "Its own record lists a doubt.", "r²SCAN+rVV10": 0.21, "RPBE": 0.11, "rev-vdW-DF2": 0.05}, {"member": "4.8 per nm², or 1/4 for each (1×1) cell of the unreconstructed face", "note": "Its own record lists a doubt.", "r²SCAN+rVV10": 0.53, "RPBE": 0.29, "rev-vdW-DF2": 0.14}, {"member": "6.4 per nm², or 1/3 for each (1×1) cell of the unreconstructed face", "note": "Its own record lists a doubt.", "r²SCAN+rVV10": 0.78, "RPBE": 0.33, "rev-vdW-DF2": 0.13}, {"member": "9.6 per nm², or 1/2 for each (1×1) cell of the unreconstructed face", "note": "Its own record lists a doubt.", "r²SCAN+rVV10": 0.08, "RPBE": -0.18, "rev-vdW-DF2": -0.27}, {"member": "14.4 per nm², or 3/4 for each (1×1) cell of the unreconstructed face", "note": "Its own record lists a doubt.", "r²SCAN+rVV10": 0.26, "RPBE": 0.01, "rev-vdW-DF2": -0.09}, {"member": "19.2 per nm², or 1 for each (1×1) cell of the unreconstructed face", "note": "Its own record lists a doubt.", "r²SCAN+rVV10": 0.59, "RPBE": 0.32, "rev-vdW-DF2": 0.17}], "agreement": {"margin": 0.03, "RPBE against r²SCAN+rVV10": {"on_each_member's_sign": {"agree": 4, "disagree": 1, "too_close_to_tell": 1}, "on_each_pair's_order": {"agree": 12, "disagree": 1, "too_close_to_tell": 2}, "mean_difference": -0.262, "mean_absolute_difference_as_percent_of_the_mean_size": 64.1, "mean_absolute_difference_in_changes_between_members_as_percent_of_their_mean_size": 37.7}, "rev-vdW-DF2 against r²SCAN+rVV10": {"on_each_member's_sign": {"agree": 4, "disagree": 2}, "on_each_pair's_order": {"agree": 11, "disagree": 2, "too_close_to_tell": 2}, "mean_difference": -0.387, "mean_absolute_difference_as_percent_of_the_mean_size": 94.7, "mean_absolute_difference_in_changes_between_members_as_percent_of_their_mean_size": 55.0}}}, {"quantity": "the energy to take off Ni(g), in eV", "methods_and_checks": ["r²SCAN+rVV10. Each value is one local removal from the lowest structure that a search found, with ligands from within 5 Å. What stays behind was only relaxed, so a value is an upper bound, and can jump by several eV between members with the atom that was within reach and how well its hole heals. All the methods share those structures, so their agreement doesn't make such a jump a trend in etching. None has been checked against a measurement. The cell keeps the untreated lattice, so a modified layer can be strained. Energies have no zero-point, thermal or spin–orbit terms, and none is a barrier."], "members": [{"member": "1.6 per nm², or 1/12 for each (1×1) cell of the unreconstructed face", "note": "Bonds cut: 9 Ni–Ni and 1 Ni–S. Its own record lists a doubt.", "r²SCAN+rVV10": 5.87, "RPBE": 5.11, "rev-vdW-DF2": 5.8}, {"member": "4.8 per nm², or 1/4 for each (1×1) cell of the unreconstructed face", "note": "Bonds cut: 9 Ni–Ni and 1 Ni–S. Its own record lists a doubt.", "r²SCAN+rVV10": 6.04, "RPBE": 5.06, "rev-vdW-DF2": 5.88}, {"member": "6.4 per nm², or 1/3 for each (1×1) cell of the unreconstructed face", "note": "Bonds cut: 9 Ni–Ni and 1 Ni–S. Its own record lists a doubt.", "r²SCAN+rVV10": 5.66, "RPBE": 4.77, "rev-vdW-DF2": 5.53}, {"member": "9.6 per nm², or 1/2 for each (1×1) cell of the unreconstructed face", "note": "Bonds cut: 4 Ni–Ni and 3 Ni–S. Its own record lists a doubt.", "r²SCAN+rVV10": 5.05, "RPBE": 4.32, "rev-vdW-DF2": 5.04}, {"member": "14.4 per nm², or 3/4 for each (1×1) cell of the unreconstructed face", "note": "Bonds cut: 4 Ni–Ni and 3 Ni–S. Its own record lists a doubt.", "r²SCAN+rVV10": 4.97, "RPBE": 4.09, "rev-vdW-DF2": 4.98}, {"member": "19.2 per nm², or 1 for each (1×1) cell of the unreconstructed face", "note": "Bonds cut: 5 Ni–Ni and 4 Ni–S. Its own record lists a doubt.", "r²SCAN+rVV10": 5.43, "RPBE": 4.46, "rev-vdW-DF2": 5.37}], "agreement": {"margin": 0.03, "all methods": {"on_each_member's_sign": {"agree": 6, "disagree": 0}, "on_each_pair's_order": {"agree": 14, "disagree": 1}}, "RPBE against r²SCAN+rVV10": {"on_each_member's_sign": {"agree": 6, "disagree": 0}, "on_each_pair's_order": {"agree": 14, "disagree": 1}, "mean_difference": -0.868, "mean_absolute_difference_as_percent_of_the_mean_size": 15.8, "mean_absolute_difference_in_changes_between_members_as_percent_of_their_mean_size": 23.5}, "rev-vdW-DF2 against r²SCAN+rVV10": {"on_each_member's_sign": {"agree": 6, "disagree": 0}, "on_each_pair's_order": {"agree": 15, "disagree": 0}, "mean_difference": -0.07, "mean_absolute_difference_as_percent_of_the_mean_size": 1.3, "mean_absolute_difference_in_changes_between_members_as_percent_of_their_mean_size": 15.2}}}]}